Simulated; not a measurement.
{"formula": "Ru2CrGa", "space_group": "Fm-3m", "property": "altermagnetism and spin splitting", "method": {"name": "r²SCAN", "program": "dft", "known_error": "Its classing of a given order agreed with a second analysis for all 137 antiferromagnets in our tests, so it is as sure as the calculated order and structure."}, "notes": ["The remaining notes are on the crystal's structure and ground state.", "r²SCAN can give a metal moments that are too large, or that the real one lacks, and can choose the wrong order."], "caution": "The crystal's structure or ground state is in some doubt; see the notes after the results.", "structure": {"cell": {"a": 5.96}, "sites": [["Ru", "8c", 0.25, 0.25, 0.25], ["Cr", "4a", 0, 0, 0], ["Ga", "4b", 0.5, 0.5, 0.5]], "relaxed_in": "r²SCAN", "starting_structure": "a calculated one from the Open Quantum Materials Database"}, "values": {"is_altermagnet": false, "largest_spin_moment_within_a_sphere_μB": 1.93}, "ground_state": {"method": "r²SCAN", "program": "dft", "energy_above_hull_meV_per_atom": 0, "magnetic_order": "antiferromagnetic"}, "notes_on_the_results": {"notes": ["In the calculated order, spins are opposed in 2/3 of the Cr–Cr pairs at 4.21 Å and in none at 5.96 Å. The real crystal's pattern can be another.", "It isn't an altermagnet, since a translation takes one spin's atoms to the other's, which makes the two spins' bands the same at every k-point. None of the orders that were searched is one.", "The remaining notes are on the crystal's structure and ground state.", "In its magnetic order, a distortion strains the crystal by up to 0.3%, which is averaged out in the structure that is given."]}}